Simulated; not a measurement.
{"formula": "Ca2ZrSe4", "space_group": "Pbam", "property": "electric field gradients and quadrupole couplings", "method": {"name": "r²SCAN+rVV10", "program": "dft", "known_error": "In our tests on 74 crystals, 83 quadrupole couplings of various elements lay typically 10% from the measured ones, and within 25% four times in five, though small ones can be far off."}, "notes": ["The gradients are for atoms at rest. Vzz is the tensor's principal value of largest size. A coupling is the size of eQVzz/h, for the isotope's tabulated quadrupole moment Q (Stone, IAEA, INDC(NDS)-0833, 2021). A site's number counts its element's sites in the structure's order.", "The remaining notes are on the crystal's structure and ground state.", "The gap in r²SCAN+rVV10 is typically 20 to 30% too narrow, by our tests."], "structure": {"cell": {"a": 7.302, "b": 12.232, "c": 4.029}, "sites": [["Ca", "4g", 0.0992, 0.3171, 0], ["Zr", "2b", 0, 0, 0.5], ["Se", "4g", 0.2413, 0.046, 0], ["Se", "4h", 0.118, 0.794, 0.5]], "relaxed_in": "r²SCAN+rVV10", "starting_structure": "a calculated one from the Alexandria database"}, "values": {"sites": {"Ca": {"Vzz_1e21_V_per_m2": 2.0, "asymmetry": 0.64, "Vzz_axis": "at 71° to its shortest bond (to Se)", "isotope": "43Ca", "quadrupole_coupling_size_MHz": 1.97, "highest_NQR_line_MHz": 0.404}, "Zr": {"Vzz_1e21_V_per_m2": -5.54, "asymmetry": 0.07, "isotope": "91Zr", "quadrupole_coupling_size_MHz": 23.6, "highest_NQR_line_MHz": 7.07}, "Se1": {"Vzz_1e21_V_per_m2": -3.88, "asymmetry": 0.4}, "Se2": {"Vzz_1e21_V_per_m2": 2.2, "asymmetry": 0.01}}}, "ground_state": {"method": "r²SCAN+rVV10", "program": "dft", "energy_above_hull_meV_per_atom": 53, "magnetic_order": "none"}, "run_times": {"this_property": ["r²SCAN+rVV10 single point with electric field gradients (14 atoms, 135 k-points): 10 s on 16 vCPUs (AMD EPYC)."]}}